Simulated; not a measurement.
{"formula": "Gd2Ge2O7", "space_group": "Fd-3m", "property": "lattice thermal conductivity", "of": {"temperature_K": 600}, "method": {"name": "the phonons' Boltzmann equation with three-phonon, four-phonon and isotope scattering but none by spins, and wave-like tunnelling between branches, on forces from r²SCAN", "program": "The DFT code, phono3py 4.13 and FourPhonon 1.3, with our own scripts for the force constants", "known_error": "In our test of r²SCAN near 300 K on 7 crystals with such strongly damped phonons, it was typically a factor of 1.4 from the measured value, and mostly too low. None of those was a metal or a magnet, or held hydrogen."}, "notes": ["The crystal is taken as perfectly ordered, and any mixing of its elements on one kind of site, as in a solid solution, would usually lower the conductivity, and greatly if their masses differ widely.", "The conductivity is a mean over directions, for the perfect lattice as it is at 0 K, whether or not that survives to this temperature.", "The force constants were fitted to the forces in 32 randomly displaced supercells, with Born charges found by perturbation theory with PBEsol, on the crystal as relaxed in that.", "The strongest bonds set the cubic forces' share, which says little of a loosely held atom.", "The carriers' medians are weighted by the heat that each mode carries, and that of the free path needn't be the product of the other two. These medians follow whichever modes still carry the heat, so more scattering can raise them.", "Branches are counted from the lowest at each wavevector.", "The phonons' mesh has 343 wavevectors, and a listed mode's share of the heat is that of all its equivalent wavevectors together. The modes nearest Γ also stand for the longer waves that the mesh misses, so their shares, and those of the lowest frequencies, depend on the mesh. The four-phonon rates are sampled at random, so the lifetime and share of a mode that is scattered mostly that way can be far off.", "Tunnelling between branches is in the conductivity, and is left out of the shares of the heat and of the medians.", "The heat capacity and the diffusivity too are the vibrations' alone.", "Wavevectors q are in the reciprocal axes of the conventional cell.", "The remaining notes are on the crystal's structure and ground state.", "The gap in r²SCAN is typically 20 to 30% too narrow, by our tests.", "r²SCAN can choose the wrong magnetic order, or give one to a crystal that really has none."], "caution": "Some of these results are doubtful; see the notes after them.", "structure": {"origin_choice": 2, "cell": {"a": 10.005}, "sites": [["Gd", "16c", 0, 0, 0], ["Ge", "16d", 0.5, 0.5, 0.5], ["O", "8a", 0.125, 0.125, 0.125], ["O", "48f", 0.4252, 0.125, 0.125]], "relaxed_in": "r²SCAN", "starting_structure": "a guess, made by putting other elements into another crystal's structure, and relaxing or resizing it with learned potentials"}, "values": {"conductivity_W_per_m_K": 3.1, "isotopically_pure_conductivity_W_per_m_K": 3.2, "conductivity_in_100_nm_grains_W_per_m_K": 2.6, "frequency_below_which_heat_is_carried_in_100_nm_grains_cm-1": {"50%": 87, "90%": 298}, "percent_of_heat_by_the_lowest_three_branches_in_100_nm_grains": 40, "lattice_thermal_diffusivity_mm2_per_s": 0.94, "isochoric_heat_capacity_MJ_per_m3_K": 3.36, "heat_carriers": {"median_free_path_nm": 18, "median_speed_km_per_s": 3.3, "median_lifetime_ps": 4.4, "percent_of_heat_capacity_that_carries_half_the_heat": 0.43}, "frequency_below_which_heat_is_carried_cm-1": {"50%": 64, "90%": 253}, "percent_of_heat_by_frequency_cm-1": {"0 to 50": 26, "50 to 100": 42, "100 to 150": 7, "150 to 200": 6, "200 to 250": 8, "250 to 300": 2, "300 to 350": 1, "350 to 400": 1, "400 to 450": 1, "over 450": 5}, "percent_of_heat_by_branch": {"1": 20, "2": 19, "3": 9, "4": 1, "5": 1, "6": 20, "7 to 66": 30}, "modes_that_carry_the_most_heat": [{"branch": 1, "at": "q = (1/7, 1/7, 1/7)", "equivalent_wavevectors": 8, "frequency_cm-1": 32, "speed_km_per_s": 3.6, "lifetime_ps": 22, "percent_of_heat": 8.2}, {"branch": 2, "at": "q = (1/7, 1/7, 1/7)", "equivalent_wavevectors": 8, "frequency_cm-1": 32, "speed_km_per_s": 3.6, "lifetime_ps": 22, "percent_of_heat": 8.2}, {"branch": 6, "at": "q = (2/7, 0, 0)", "equivalent_wavevectors": 6, "frequency_cm-1": 64, "speed_km_per_s": 6.3, "lifetime_ps": 9.6, "percent_of_heat": 8.0}, {"branch": 3, "at": "q = (1/7, 1/7, 1/7)", "equivalent_wavevectors": 8, "frequency_cm-1": 56, "speed_km_per_s": 6.5, "lifetime_ps": 5.1, "percent_of_heat": 6.4}, {"branch": 1, "at": "q = (2/7, 2/7, 0)", "equivalent_wavevectors": 12, "frequency_cm-1": 49, "speed_km_per_s": 3.0, "lifetime_ps": 20, "percent_of_heat": 6.1}, {"branch": 6, "at": "q = (3/7, 1/7, 1/7)", "equivalent_wavevectors": 24, "frequency_cm-1": 100, "speed_km_per_s": 4.9, "lifetime_ps": 3.8, "percent_of_heat": 5.8}, {"branch": 6, "at": "q = (2/7, 2/7, 0)", "equivalent_wavevectors": 12, "frequency_cm-1": 88, "speed_km_per_s": 5.6, "lifetime_ps": 4.4, "percent_of_heat": 4.7}, {"branch": 2, "at": "q = (3/7, 1/7, 1/7)", "equivalent_wavevectors": 24, "frequency_cm-1": 57, "speed_km_per_s": 3.0, "lifetime_ps": 6.1, "percent_of_heat": 3.4}], "heat_capacity_weighted_anharmonic_linewidth_percent_of_frequency": 5.1, "cubic_forces_at_classical_thermal_displacements_percent_of_harmonic": 17, "four_phonon_percent_of_heat_carrying_phonons_scattering": 17, "tunnelling_percent_of_conductivity": 25}, "ground_state": {"method": "r²SCAN", "program": "dft", "energy_above_hull_meV_per_atom": 10, "magnetic_order": "antiferromagnetic"}, "notes_on_the_results": {"notes": ["The forces are those of the antiferromagnetic state that was calculated, at 0 K. Its spins then have less symmetry than the crystal, so the fit averages the force constants over their domains, and misses the harmonic forces by 0.9%. Heat that the spins carry is left out, and so is their scattering of phonons. That scattering would lower the lattice's part, above all where the spins are disordered. In our test at 300 K, MnF₂, MnO and MnTe, and NiO and Fe₂O₃ with a U, came out at 0.7 to 1.4 times their measured conductivities, but Cr₂O₃ at 3.4 times.", "The conductivity would be 19% higher without four-phonon scattering, and unchanged in the relaxation-time approximation.", "Our own correction for the longest sound waves, which phono3py's mesh samples poorly, gives 13% of the conductivity.", "The grains' walls are taken to scatter every phonon. The conductivity in grains includes 0.79 W/(m K) of tunnelling, which was calculated again with the walls' scattering added to the modes' widths.", "Tunnelling isn't calculated again for the mean values without four-phonon scattering and with one isotope of each element, but is held at 0.79 W/(m K).", "By the fitted force constants, the lowest optical mode at Γ is 60 cm⁻¹, with 99% of its kinetic energy on Gd; and the lowest mode of the waves that double the cell, at L, is 61 cm⁻¹, moving the atoms mostly across the wavevector, with 100% of its kinetic energy on Gd. A mode can be low because its atoms are heavy, so these shares needn't show which atom is held most loosely.", "At 600 K its phonons are strongly damped. Heat then also shifts their frequencies, which is left out, and can change the value by a third or more.", "A separate calculation of its harmonic spectrum, by frozen waves, found no imaginary mode at its own wavevectors.", "The remaining notes are on the crystal's structure and ground state.", "The crystal lies 10 meV per atom above another structure of this formula, one from OQMD in space group P4_12_12."]}, "run_times": {"this_property": ["Drawing of randomly displaced supercells: 2 s on 4 vCPUs (AMD EPYC).", "r²SCAN single point, 36 runs (spin-polarised): from 12 s (88 atoms, 2 k-points) to 1.8 min (110 atoms, 9 k-points) on 16 vCPUs (AMD EPYC), summing to 18 min.", "PBEsol single point (22 atoms, 4×4×4 k-mesh, spin-polarised): 20 s on 4 vCPUs (AMD EPYC).", "PBEsol single point (22 atoms, 6×6×6 k-mesh, spin-polarised): 13 s on 16 vCPUs (AMD EPYC).", "PBEsol relaxation (22 atoms, 4×4×4 k-mesh, spin-polarised, 5 steps): 15 s on 16 vCPUs (AMD EPYC).", "PBEsol single point with band energies, 3 runs (22 atoms, 6×6×6 k-mesh, spin-polarised): from 19 s (bands at 15 k-points) to 28 s (bands at 53 k-points) on 16 vCPUs (AMD EPYC), summing to 67 s.", "PBEsol DFPT permittivity and Born charges with their ground state (22 atoms, 4×4×4 k-mesh, further k-points of its own for the field's response, spin-polarised): 61 s on 16 vCPUs (AMD EPYC).", "phono3py and FourPhonon, phonon Boltzmann transport with three-phonon scattering and randomly sampled four-phonon processes, after a fit of force constants to given forces (22 atoms, 343 three-phonon q-points): 93 s on 16 vCPUs (AMD EPYC).", "Together these used 6.0 vCPU-hours."]}}